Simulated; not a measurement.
{"formula": "SnF4", "space_group": "I4/mmm", "property": "point defect", "of": {"defect": "Ga on Sn's site"}, "method": {"name": "HSE06 supercell at one k-point, with the atoms held where r²SCAN+rVV10 left them after a search in PBEsol, and corrected for its size", "program": "VASP 6.6.1, with our DFT code for the band gap and the permittivities, and pydefect 0.10.1 for the correction", "known_error": "Only two deep acceptors' levels were checked, which were 0.06 and 0.13 eV deeper than measured; it binds localised holes less deeply than our study in r²SCAN, by up to 2 eV in the widest gaps."}, "notes": ["Charges from +1 to −1 were calculated, in a supercell of 80 atoms whose images lie 11.2 Å apart. There, at one mean-value k-point, away from Γ, VASP relaxed nine defect structures with PBEsol, and then, with r²SCAN+rVV10, the best at each charge that the defect held. A relaxation stops, often at its first step in the second functional, once it is predicted to gain under 4 meV more in the first or 8 meV in the second, and that gain is counted. One that runs out of steps may have up to 50 meV left. The size correction (after Kumagai and Oba) uses a static permittivity of 4.0 to 10.5 by axis.", "Only the nearest neighbours are listed, so longer bonds may be left out.", "The remaining notes are on the crystal's structure and ground state.", "The gap of a halide in r²SCAN+rVV10 is typically 25 to 35% too narrow, by our tests."], "caution": "Some of these results are doubtful; see the notes after them.", "values": {"host_band_gap_eV": 5.67, "stable_charges": [0, -1], "further_charges_may_be_stable": true, "transition_levels": [{"charges": "0/-1", "above_valence_band_eV": 1.32, "below_conduction_band_eV": 4.35}]}, "structure": {"cell": {"a": 4.062, "c": 7.67}, "sites": [["Sn", "2a", 0, 0, 0], ["F", "4c", 0, 0.5, 0], ["F", "4e", 0, 0, 0.2462]], "relaxed_in": "r²SCAN+rVV10", "starting_structure": "a measured one from the Crystallography Open Database"}, "ground_state": {"method": "r²SCAN+rVV10", "program": "our DFT code", "energy_above_hull_meV_per_atom": 0, "magnetic_order": "none"}, "notes_on_the_results": {"notes": ["VASP then ran HSE06 on two of the defect's structures and on the perfect cell, with the atoms held. Those are the states that were stable in r²SCAN or might become so, and the hybrid hasn't tested any other charge. The valence-band top is the perfect cell's highest level, moved by r²SCAN's step from its k-point to the true top, and the gap of 5.7 eV is HSE06's by our DFT code. These values leave out spin–orbit coupling, which hardly changes the ground state's gap.", "As the Fermi level rises through the gap, the defect's charge goes from 0 to −1. (0/−1) lies 1.32 eV above the valence-band top and 4.35 eV below the conduction-band bottom. No positive state was found to be stable in the gap (but no starting structure put a second hole into the first one's distortion).", "Counting from the valence-band top, the study from r²SCAN+rVV10's energies, in the same gap, has (0/−1) at 2.84 eV. That study's energy at a charge of 0 isn't plain r²SCAN's, whose self-interaction tends to spread a carrier. The trapped hole's energy is taken from its orbital, as calculated in the same structure without that carrier.", "At a charge of −1, it has 6 F at 1.78 to 2.01 Å, where Sn had 6 F at 1.89 to 2.03 Å. At a charge of 0, with one unpaired electron and 85% of the atoms' spin on one F, it has 6 F at 1.76 to 2.06 Å, where Sn had 6 F at 1.89 to 2.03 Å, and lies 0.3 Å off the site.", "At a charge of 0, HSE06 leaves a force of 0.8 eV/Å, net of any in the perfect cell, on an atom, so that state might gain up to some tenths of an eV by relaxing. With self-interaction taken out, the study in r²SCAN traps a hole 2.84 eV from the valence-band top, at a charge of 0. Methods can differ by half an eV or more on such a carrier, even on one structure.", "HSE06 often makes so wide a gap too narrow, by a few tenths of an eV or, in the widest, by over 2 eV, so levels may lie further from one edge or both than is given, and one just inside the true gap may be missed.", "The remaining notes are on the crystal's structure and ground state.", "Learned potentials relaxed some other structures of this formula and put them higher, and DFT didn't calculate them, so one may still be lower."]}, "run_times": {"this_property": ["Our DFT code, r²SCAN single point, 2 runs (5 atoms): 4 s (128 k-points) and 6 s (600 k-points) on 4 vCPUs (AMD EPYC).", "Our DFT code, r²SCAN single point with band energies, 3 runs (5 atoms): from 4 s (7×7×7 k-mesh, bands at 4 k-points) to 7 s (128 k-points, bands at 90 k-points) on 4 vCPUs (AMD EPYC), summing to 16 s.", "Our DFT code, HSE06 single point with band energies (5 atoms, 75 k-points, bands at 1 k-point): 8 s on 16 vCPUs (AMD EPYC).", "Our DFT code, r²SCAN DFPT Γ-point phonons, permittivity and Born charges with their ground state (5 atoms, 128 k-points, further k-points of its own for the field's response): 15 s on 4 vCPUs (AMD EPYC).", "pydefect, finite-size charge corrections, 15 runs: 2 to 4 s each on 4 vCPUs (AMD EPYC), summing to 44 s.", "Its runs, timed or not, include those on the perfect crystal, and the semilocal search for the defect's structures."]}}